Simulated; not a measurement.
{"series": "Ions by the loss of X from Hf(OH)X2, in the gas", "what_changes": "the ligand X", "about": "These values are gathered from the members' own records, and the series may have further members that aren't given here. A pair of members is compared in the methods that have both. The methods disagree on it if two put it in opposite orders, each by more than any stated margin, and it's otherwise too close to tell if one is within that margin. Signs are counted likewise. A percentage is null where the mean size is within the margin. Agreement between methods doesn't show that they're right.", "quantities": [{"quantity": "the threshold at 0 K of dissociative attachment, with the electron on what is lost, in eV", "methods_and_checks": ["A threshold is the least energy that an electron has to bring for the parts at rest, with no barrier or resonance calculated, and a negative one means that the step gives out energy. Single points in PySCF, in a triple-zeta basis with diffuse functions (quadruple zeta for CCSD(T)), on ωB97X-D3(BJ) structures, with a shared spin–orbit shift and, unless the value is vertical, zero-point energy. A member may never have been made. Each ion has the lowest form that any start reached. Other isomers weren't searched for, and may lie lower. Thresholds of attachment aren't checked against measurements."], "members": [{"member": "e⁻ + HfCp2(OH) → HfCp(OH) + Cp⁻ (X = Cp)", "note": "In ωB97M-V, HfCp(OH) is a mixture of spins (⟨S²⟩ is 0.31, against 0.00 for a pure singlet), and no energy is corrected for that.", "ωB97M-V": 2.54, "PBE0-D3(BJ)": 2.64, "r²SCAN-D4": 2.68, "B2GP-PLYP-D3(BJ)": 2.71}, {"member": "e⁻ + HfF2(OH) → HfF(OH) + F⁻ (X = F)", "ωB97M-V": 3.21, "PBE0-D3(BJ)": 3.45, "r²SCAN-D4": 3.66, "B2GP-PLYP-D3(BJ)": 3.3, "CCSD(T)": 3.19}, {"member": "e⁻ + HfCl2(OH) → HfCl(OH) + Cl⁻ (X = Cl)", "ωB97M-V": 1.45, "PBE0-D3(BJ)": 1.79, "r²SCAN-D4": 1.86, "B2GP-PLYP-D3(BJ)": 1.63, "CCSD(T)": 1.47}, {"member": "e⁻ + Hf(NMe2)2(OH) → Hf(NMe2)(OH) + NMe2⁻ (X = NMe2, dimethylamido)", "ωB97M-V": 3.16, "PBE0-D3(BJ)": 3.37, "r²SCAN-D4": 3.6, "B2GP-PLYP-D3(BJ)": 3.31}], "agreement": {"margin": 0.05, "all methods": {"on_each_member's_sign": {"agree": 4, "disagree": 0}, "on_each_pair's_order": {"agree": 5, "disagree": 0, "too_close_to_tell": 1}}, "PBE0-D3(BJ) against ωB97M-V": {"on_each_member's_sign": {"agree": 4, "disagree": 0}, "on_each_pair's_order": {"agree": 5, "disagree": 0, "too_close_to_tell": 1}, "mean_difference": 0.223, "mean_absolute_difference_as_percent_of_the_mean_size": 8.6, "mean_absolute_difference_in_changes_between_members_as_percent_of_their_mean_size": 12.7}, "r²SCAN-D4 against ωB97M-V": {"on_each_member's_sign": {"agree": 4, "disagree": 0}, "on_each_pair's_order": {"agree": 5, "disagree": 0, "too_close_to_tell": 1}, "mean_difference": 0.36, "mean_absolute_difference_as_percent_of_the_mean_size": 13.9, "mean_absolute_difference_in_changes_between_members_as_percent_of_their_mean_size": 16.3}, "B2GP-PLYP-D3(BJ) against ωB97M-V": {"on_each_member's_sign": {"agree": 4, "disagree": 0}, "on_each_pair's_order": {"agree": 5, "disagree": 0, "too_close_to_tell": 1}, "mean_difference": 0.147, "mean_absolute_difference_as_percent_of_the_mean_size": 5.7, "mean_absolute_difference_in_changes_between_members_as_percent_of_their_mean_size": 4.9}, "CCSD(T) against ωB97M-V": {"on_each_member's_sign": {"agree": 2, "disagree": 0}, "on_each_pair's_order": {"agree": 1, "disagree": 0}, "mean_difference": 0.0, "mean_absolute_difference_as_percent_of_the_mean_size": 0.9, "mean_absolute_difference_in_changes_between_members_as_percent_of_their_mean_size": 2.3}}}, {"quantity": "the threshold at 0 K of dissociative ionisation, in eV", "methods_and_checks": ["A threshold is the least energy that an electron has to bring for the parts at rest, with no barrier or resonance calculated, and a negative one means that the step gives out energy. Single points in PySCF, in a triple-zeta basis with diffuse functions (quadruple zeta for CCSD(T)), on ωB97X-D3(BJ) structures, with a shared spin–orbit shift and, unless the value is vertical, zero-point energy. A member may never have been made. Each ion has the lowest form that any start reached. Other isomers weren't searched for, and may lie lower. The check that follows covers only the members that are marked as within it. On 16 measured thresholds of dissociative ionisation (of halomethanes, three hydrides and three carbonyls), ωB97M-V is off by a mean of 0.25 eV (2.1%), which passes the limit of 3% that was set beforehand, as do its trends."], "members": [{"member": "e⁻ + HfCp2(OH) → HfCp(OH)⁺ + Cp + 2 e⁻ (X = Cp)", "ωB97M-V": 10.43, "PBE0-D3(BJ)": 10.31, "r²SCAN-D4": 10.31, "B2GP-PLYP-D3(BJ)": 10.54}, {"member": "e⁻ + HfCl2(OH) → HfCl(OH)⁺ + Cl + 2 e⁻ (X = Cl)", "ωB97M-V": 12.22, "PBE0-D3(BJ)": 12.15, "r²SCAN-D4": 12.28, "B2GP-PLYP-D3(BJ)": 12.19, "CCSD(T)": 12.22}, {"member": "e⁻ + Hf(NMe2)2(OH) → Hf(NMe2)(OH)⁺ + NMe2 + 2 e⁻ (X = NMe2, dimethylamido)", "ωB97M-V": 9.8, "PBE0-D3(BJ)": 9.66, "r²SCAN-D4": 9.66, "B2GP-PLYP-D3(BJ)": 9.8}], "agreement": {"margin": 0.05, "all methods": {"on_each_member's_sign": {"agree": 3, "disagree": 0}, "on_each_pair's_order": {"agree": 3, "disagree": 0}}, "PBE0-D3(BJ) against ωB97M-V": {"on_each_member's_sign": {"agree": 3, "disagree": 0}, "on_each_pair's_order": {"agree": 3, "disagree": 0}, "mean_difference": -0.11, "mean_absolute_difference_as_percent_of_the_mean_size": 1.0, "mean_absolute_difference_in_changes_between_members_as_percent_of_their_mean_size": 2.9}, "r²SCAN-D4 against ωB97M-V": {"on_each_member's_sign": {"agree": 3, "disagree": 0}, "on_each_pair's_order": {"agree": 3, "disagree": 0}, "mean_difference": -0.0667, "mean_absolute_difference_as_percent_of_the_mean_size": 1.0, "mean_absolute_difference_in_changes_between_members_as_percent_of_their_mean_size": 8.3}, "B2GP-PLYP-D3(BJ) against ωB97M-V": {"on_each_member's_sign": {"agree": 3, "disagree": 0}, "on_each_pair's_order": {"agree": 3, "disagree": 0}, "mean_difference": 0.0267, "mean_absolute_difference_as_percent_of_the_mean_size": 0.4, "mean_absolute_difference_in_changes_between_members_as_percent_of_their_mean_size": 5.8}}}, {"quantity": "the threshold at 0 K of dissociative attachment, with the electron on what remains, in eV", "methods_and_checks": ["A threshold is the least energy that an electron has to bring for the parts at rest, with no barrier or resonance calculated, and a negative one means that the step gives out energy. Single points in PySCF, in a triple-zeta basis with diffuse functions (quadruple zeta for CCSD(T)), on ωB97X-D3(BJ) structures, with a shared spin–orbit shift and, unless the value is vertical, zero-point energy. A member may never have been made. Each ion has the lowest form that any start reached. Other isomers weren't searched for, and may lie lower. Thresholds of attachment aren't checked against measurements."], "members": [{"member": "e⁻ + HfCp2(OH) → HfCp(OH)⁻ + Cp (X = Cp)", "note": "In the reference determinant of B2GP-PLYP-D3(BJ), HfCp(OH)⁻ is a mixture of spins (⟨S²⟩ is 1.05, against 0.75 for a pure doublet), which makes B2GP-PLYP-D3(BJ) less sure.", "ωB97M-V": 4.14, "PBE0-D3(BJ)": 4.1, "r²SCAN-D4": 4.06, "B2GP-PLYP-D3(BJ)": 4.31}, {"member": "e⁻ + HfCl2(OH) → HfCl(OH)⁻ + Cl (X = Cl)", "ωB97M-V": 4.35, "PBE0-D3(BJ)": 4.46, "r²SCAN-D4": 4.66, "B2GP-PLYP-D3(BJ)": 4.39, "CCSD(T)": 4.27}, {"member": "e⁻ + Hf(NMe2)2(OH) → Hf(NMe2)(OH)⁻ + NMe2 (X = NMe2, dimethylamido)", "ωB97M-V": 3.58, "PBE0-D3(BJ)": 3.53, "r²SCAN-D4": 3.56, "B2GP-PLYP-D3(BJ)": 3.71}], "agreement": {"margin": 0.05, "all methods": {"on_each_member's_sign": {"agree": 3, "disagree": 0}, "on_each_pair's_order": {"agree": 3, "disagree": 0}}, "PBE0-D3(BJ) against ωB97M-V": {"on_each_member's_sign": {"agree": 3, "disagree": 0}, "on_each_pair's_order": {"agree": 3, "disagree": 0}, "mean_difference": 0.00667, "mean_absolute_difference_as_percent_of_the_mean_size": 1.7, "mean_absolute_difference_in_changes_between_members_as_percent_of_their_mean_size": 20.8}, "r²SCAN-D4 against ωB97M-V": {"on_each_member's_sign": {"agree": 3, "disagree": 0}, "on_each_pair's_order": {"agree": 3, "disagree": 0}, "mean_difference": 0.07, "mean_absolute_difference_as_percent_of_the_mean_size": 3.4, "mean_absolute_difference_in_changes_between_members_as_percent_of_their_mean_size": 50.6}, "B2GP-PLYP-D3(BJ) against ωB97M-V": {"on_each_member's_sign": {"agree": 3, "disagree": 0}, "on_each_pair's_order": {"agree": 3, "disagree": 0}, "mean_difference": 0.113, "mean_absolute_difference_as_percent_of_the_mean_size": 2.8, "mean_absolute_difference_in_changes_between_members_as_percent_of_their_mean_size": 16.9}}}]}